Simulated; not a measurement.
{"formula": "KBaSeBr", "space_group": "P4/mmm", "property": "relaxed structure and formation energy", "method": {"name": "r²SCAN+rVV10", "program": "dft"}, "notes": ["A learned potential took the relaxation's first steps, and DFT finished it. No distortion of lower symmetry was looked for, except any that an order of spins or orbitals brings, so the crystal may be unstable against one.", "The hull is built from a list of measured and predicted phases of these elements, in the same method. Most of those were relaxed by a learned potential and then loosely by DFT, which in a few left the potential's cell as it was.", "Our list of phases has no other structure of this formula, so none was compared.", "The gap in r²SCAN+rVV10 is typically 20 to 30% too narrow, by our tests."], "values": {"formation_energy_eV_per_atom": -2.133, "energy_above_hull_meV_per_atom": 54, "cohesive_energy_eV_per_atom": 3.97, "band_gap_eV": 2.66, "gap_is_direct": true, "least_direct_gap_eV": 2.66, "density_g_per_cm3": 3.92, "volume_Å3_per_atom": 35.48, "magnetic_order": "none", "dimensions_of_bonding": 3, "is_polar": false, "nearest_neighbours_Å": {"Ba–Se": 3.27, "K–Br": 3.27}, "neighbours": {"K": "4 Br at 3.27 Å and 2 Se at 3.32 Å [KBr₄Se₂ octahedron]", "Ba": "4 Se at 3.27 Å and 2 Br at 3.32 Å [BaSe₄Br₂ octahedron]", "Se": "4 Ba at 3.27 Å and 2 K at 3.32 Å", "Br": "4 K at 3.27 Å and 2 Ba at 3.32 Å"}, "lowest_mixture_of_other_formulas": [{"formula": "BaSe", "space_group": "Fm-3m", "share_of_atoms": 0.5, "formation_energy_eV_per_atom": -2.395, "structure_is_from": "the Materials Project"}, {"formula": "KBr", "space_group": "Fm-3m", "share_of_atoms": 0.5, "formation_energy_eV_per_atom": -1.979, "structure_is_from": "the Materials Project"}], "energy_above_that_mixture_meV_per_atom": 54}, "structure": {"cell": {"a": 4.624, "c": 6.638}, "sites": [["K", "1a", 0, 0, 0], ["Ba", "1d", 0.5, 0.5, 0.5], ["Se", "1b", 0, 0, 0.5], ["Br", "1c", 0.5, 0.5, 0]], "relaxed_in": "r²SCAN+rVV10", "before_relaxation": {"source": "a calculated one from the Alexandria database", "space_group": "P4/mmm", "cell": {"a": 4.69, "c": 6.762}, "sites": [["K", "1a", 0, 0, 0], ["Ba", "1d", 0.5, 0.5, 0.5], ["Se", "1b", 0, 0, 0.5], ["Br", "1c", 0.5, 0.5, 0]]}}, "notes_on_the_results": {"notes": ["Through its 4 Se and 2 Br, Ba shares edges with 4 Ba, and corners with 6 Ba (Ba–Se/Br–Ba 180°). That count leaves out K.", "The formation energy is relative to bcc K, bcc Ba, trigonal Se and solid Br₂.", "No moments survive from a start with parallel spins.", "The band gap is direct, at Γ."], "on_the_method": {"known_error": "On compounds with a large volume per atom in our tests, it missed measured formation enthalpies by 0.06 eV per atom and volumes by 1.7% on average. Its competing phases and elements may have used any of our builds. Put on one zero, their energies agreed within 0.13 meV per atom in nine of ten, but about one magnetic run in fifty ended in another state."}}, "run_times": {"relaxation_and_ground_state": ["The learned potential PET-MAD, first guess at the structure, which DFT may not use (4 atoms): 8 s on 4 vCPUs (AMD EPYC).", "r²SCAN+rVV10 single point (4 atoms, 64 k-points, spin-polarised): 12 s on 4 vCPUs (Intel Xeon).", "r²SCAN+rVV10 relaxation, 2 runs (4 atoms): 9 s (64 k-points, 5 steps) and 11 s (256 k-points, 3 steps) on 4 vCPUs (Intel Xeon).", "r²SCAN+rVV10 single point with band energies, 4 runs (4 atoms, 64 k-points): from 5 s (bands at 6 k-points) to 8 s (bands at 66 k-points) on 4 vCPUs (Intel Xeon), summing to 25 s.", "Together these used 4.3 vCPU-minutes."]}}